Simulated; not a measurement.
{"formula": "Zr3CrCo8", "space_group": "R3m", "property": "orbital make-up of the electronic states", "method": {"name": "r²SCAN, with Löwdin's projections of the states", "program": "our DFT code", "known_error": "In our tests on 61 crystals, our DFT code and VASP agreed within 0.05 eV on a centre and 1 point on a share nine times in ten, but another choice of orbitals often changes a share by 10 to 60% of itself, and typically moves a centre by 0.1 eV, or by 0.3 for an early metal's d and 0.7 for a metal's p."}, "notes": ["Our DFT code projects the states on free atoms' orbitals, made orthogonal by Löwdin's method, and our own script averages over energy, so counts and shares are approximate.", "A shell's centre is the mean energy of the middle 80% of its filled states, over all its element's atoms, and its marks are the means around their 10% and 90% points. Its count includes its share of the bonds, so a formally empty shell has one too.", "Energies are from the Fermi level, and states are counted down to −12 eV, or −17 for Zr 4d and Cr 3d. A shell may have gaps between its marks, so its centre is a mean and needn't be a level. Weight in a distant band can pull a mark far out, and the centre too.", "Densities of states are of both spins, and are converged to about 5%, except beside narrow peaks and in dips. Those at the Fermi level are averaged over about 0.1 eV, so beside a steep edge they take in its tail.", "The rest of the states lies in shells that aren't named, such as most elements' outer s, or in no orbital, as between the atoms. Most metals' empty p shells aren't projected on, so their neighbours' counts and shares take in part of that weight.", "The remaining notes are on the crystal's structure and ground state.", "r²SCAN puts the magnetic metals Cr, Fe and Co too low in energy beside many of their compounds, so one that has been made can seem unstable, most of all where that element is among its competing phases.", "r²SCAN can give a metal moments that are too large, or that the real one lacks, and can choose the wrong order."], "values": {"filled_shells": {"Zr 4d": {"electrons_per_atom": 3.2, "centre_eV": -2.59, "lower_mark_eV": -4.8, "upper_mark_eV": -0.6}, "Cr 3d": {"electrons_per_atom": 5.0, "centre_eV": -1.55, "lower_mark_eV": -3.8, "upper_mark_eV": -0.5}, "Co 3d": {"electrons_per_atom": 7.8, "centre_eV": -2.5, "lower_mark_eV": -4.2, "upper_mark_eV": -0.8}}, "states_at_the_fermi_level_per_eV_per_atom": 1.01, "mean_states_per_eV_per_atom_in_ranges_from_the_fermi_level": {"−1.5 to 0 eV": 1.12, "−0.3 to 0 eV": 1.12, "0 to 0.3 eV": 0.74, "0 to 1.5 eV": 1.0}, "shares_at_the_fermi_level_percent": {"Co 3d": 70, "Zr 4d": 15, "Cr 3d": 4, "the rest": 11}, "states_at_the_fermi_level_per_eV_per_atom_of_its_element": {"Zr 4d": 0.62, "Cr 3d": 0.44, "Co 3d": 1.06}}, "structure": {"cell": {"a": 4.854, "c": 23.905}, "sites": [["Zr", "3a", 0, 0, 0], ["Zr", "3a", 0, 0, 0.1291], ["Zr", "3a", 0, 0, 0.5128], ["Cr", "3a", 0, 0, 0.6325], ["Co", "3a", 0, 0, 0.3176], ["Co", "3a", 0, 0, 0.8174], ["Co", "9b", 0.1669, 0.8331, 0.4009], ["Co", "9b", 0.1666, 0.8334, 0.9012]], "relaxed_in": "r²SCAN", "starting_structure": "a calculated one from the Alexandria database"}, "ground_state": {"method": "r²SCAN", "program": "our DFT code", "energy_above_hull_meV_per_atom": 38, "magnetic_order": "ferromagnetic"}, "notes_on_the_results": {"notes": ["Within 1.5 eV of the Fermi level the density of states, per eV and atom and averaged over about 0.1 eV, is highest (1.53) at −1.15 eV. Within 1.5 eV of the Fermi level it is lowest (0.54) at +0.30 eV."]}, "run_times": {"this_property": ["Our DFT code, r²SCAN single point with density of states (12 atoms, 9×9×9 k-mesh, 16×16×16 k-mesh for the density of states, spin-polarised): 2.4 min on 16 vCPUs (AMD EPYC)."]}}